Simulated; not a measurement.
{"formula": "Ag3P11", "space_group": "Cm", "property": "point defect", "of": {"defect": "C on P's site", "site": ["P", "4b", 0.3333, 0.2775, 0.2676]}, "method": {"name": "r²SCAN supercell at one k-point, searched from several starting structures in PBEsol, corrected for its size, and set against HSE06's band edges", "program": "VASP 6.6.1, with our DFT code for the band edges and the permittivity, and pydefect 0.10.1 for the correction", "known_error": "Twenty-four acceptors' levels were 0.26 eV from measured ones on average, and mostly too deep; formation energies were 0.5 eV off for Schottky and Frenkel pairs, nearly all in halides, and a like calculation of neutral oxygen vacancies was 0.8 eV off."}, "notes": ["Only the nearest neighbours are listed, so longer bonds may be left out."], "values": {"host_band_gap_eV": 1.45, "stable_charges": [0, -1], "transition_levels": [{"charges": "0/-1", "above_valence_band_eV": 0.04, "below_conduction_band_eV": 1.4, "kind": "shallow acceptor"}], "formation_energy_with_fermi_level_at_valence_band_top_eV": {"0": 2.1, "-1": 2.15}, "formation_energy_with_fermi_level_in_mid_gap_eV": 1.42, "growth_for_these_energies": {"favours_the_defect": "most", "chemical_potentials_from_elements_at_0_K_eV": {"C": 0.0, "P": -0.08}, "in_equilibrium_with": ["elemental Ag", "elemental C"]}}, "structure": {"cell": {"a": 13.049, "b": 7.587, "c": 6.637, "beta": 118.92}, "sites": [["Ag", "2a", 0, 0, 0], ["Ag", "2a", 0.2921, 0, 0.0269], ["Ag", "2a", 0.589, 0, 0.7982], ["P", "2a", 0.0832, 0, 0.7245], ["P", "2a", 0.4917, 0, 0.0485], ["P", "2a", 0.8104, 0, 0.0399], ["P", "4b", 0.0209, 0.2443, 0.5272], ["P", "4b", 0.0802, 0.2713, 0.2622], ["P", "4b", 0.2627, 0.3507, 0.498], ["P", "4b", 0.3333, 0.2775, 0.2676]], "relaxed_in": "r²SCAN", "starting_structure": "a measured one from the Crystallography Open Database"}, "ground_state": {"method": "r²SCAN", "program": "our DFT code", "energy_above_hull_meV_per_atom": 0, "magnetic_order": "none"}, "notes_on_the_results": {"notes": ["Charges from +1 to −1 were calculated, in a supercell of 56 atoms whose images lie 10.1 Å apart. There, at one mean-value k-point, away from Γ, VASP relaxed ten defect structures with PBEsol, and then, with r²SCAN, the best at each charge that the defect held. A relaxation stops, often at its first step in the second functional, once it is predicted to gain under 4 meV more in the first or 8 meV in the second, and that gain is counted. One that runs out of steps may have up to 50 meV left. The size correction (after Kumagai and Oba) uses a static permittivity of 10.5 to 11.4 by axis. Of three sites it is on the one that is lowest at a charge of −1, by 0.63 and 0.68 eV in PBEsol. Its other charges were started only there, and on another site its levels may differ. Of the seven sites that P has, only three were calculated.", "Aligned by the mean electrostatic potential, HSE06's valence-band top lies 0.31 eV below r²SCAN's, and its conduction-band bottom 0.16 eV above r²SCAN's, whose gap is 0.98 eV with the supercell's settings. Unless it is said below, a deep level stays put while those edges move, so its depth changes by that edge's shift.", "The level (0/−1) is shallow: no deeper state of its hole was found by a search that began in PBEsol, and a hydrogen-like model with a calculated band mass of 0.38 free-electron masses binds it by roughly 0.042 eV.", "At a charge of −1, it has 3 P at 1.81 to 1.84 Å and 1 Ag at 2.38 Å, where P had 3 P at 2.19 to 2.22 Å and 1 Ag at 2.54 Å.", "The remaining notes are on the crystal's structure and ground state.", "At its size, the gap in r²SCAN is typically 20 to 40% too narrow, by our tests, and can be under half the real one."]}, "run_times": {"this_property": ["Our DFT code, r²SCAN single point (14 atoms, 30 k-points): 5 s on 4 vCPUs (AMD EPYC).", "Our DFT code, HSE06 single point with band energies (14 atoms, 48 k-points, bands at 2 k-points): 5.2 min on 16 vCPUs (Intel Xeon).", "Our DFT code, r²SCAN single point with band energies (14 atoms, 75 k-points, bands at 4 k-points): 10 s on 4 vCPUs (AMD EPYC).", "Our DFT code, r²SCAN DFPT Γ-point phonons, permittivity and Born charges with their ground state (14 atoms, 75 k-points, further k-points of its own for the field's response): 99 s on 16 vCPUs (AMD EPYC).", "pydefect, finite-size charge corrections, 10 runs: 2 to 3 s each on 4 vCPUs (AMD EPYC), summing to 26 s.", "Its runs, timed or not, include those on the perfect crystal, and any on an element, but not those behind its hull of competing phases."]}}